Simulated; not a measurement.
{"subject": "A step of wet etching: the Si–Ge bond of Si(OH)₂F–GeH₃, attacked in water by HF₂⁻, with 3 further water molecules", "context": "The cluster is a free molecule that stands for one site of SiGe, with no lattice to hold it. The etchant is met in buffered and dilute HF. Clusters and etchants are crossed systematically, so this needn't be a workable etch, and one step's rate isn't a film's etch rate.", "cluster_smiles": "O[Si:1](O)(F)[GeH3:2]", "etchant_smiles": "[F-:3].F", "numbered_atoms": "1 is the centre, 2 leaves it, and 3 or an atom like it attacks. Protons on N, O, S and halogens are free to move, so the names are of the starting forms.", "total_charge": -1, "method": {"search": "A learned potential (OrbMol-v2), with a correction for the solvent that we fitted to DFT, searched at random for the complexes, intermediates and saddles, with protons passing directly or by way of the other molecules. It kept only paths on which the named etchant breaks the named bond, though a water may bind the centre too, and which leave the cluster's other bonds whole. So an attack by another of the molecules, on another bond or on a capping group may be faster. Most of that search ran on a quicker network that we taught to copy the potential, which then refined the lowest. All structures are closed shells, so no path by way of radicals, or of the solid's own electrons and holes, was searched.", "structures_and_vibrations": "B3LYP-D4 in PySCF, in a C-PCM continuum of water with SMD's radii (but at least 2 Å for metals), then converged the lowest candidates, followed each saddle downhill to both its ends by relaxations in short steps, and gave the vibrations, by differences of its forces. Its basis is def2-SVP on H to F, and def2-TZVP on heavier atoms without the main groups' f functions, with diffuse functions on N, chalcogens and halogens. Every structure, vibration and energy here is from DFT or beyond. ", "energies": "Final energies are single points by PySCF, in the def2-TZVPD basis with density fitting, in SMD's continuum of water at 25 °C, with SMD18's radii for Br and I and at least 2 Å for each metal. Elements past Kr have def2's scalar-relativistic core potentials, and there is no other relativity, no spin–orbit coupling and no counterpoise correction. The second continuum is C-PCM, with 1.2 times the van der Waals radii (1.32 Å for H, and at least 2.4 Å for metals) and no surface tensions. The values in a vacuum are on the same structures. There most ions with two or more negative charges don't bind their last electrons, which only the basis holds in. CCSD(T) is a composite estimate of its basis limit in a vacuum, with ωB97M-V's solvation energy added: Hartree–Fock in quadruple zeta, MP2's correlation extrapolated from triple and quadruple zeta (both by PySCF), and Psi4's DLPNO-CCSD(T) less its local MP2 in triple zeta, with its normal cut-offs, but for a tight one on pairs and looser ones on triples. The bases are jun-cc-pV(n+d)Z for H, B to F and Al to Cl, cc-pwCVnZ for the d block, and aug-cc-pwCVnZ less its highest diffuse shell for the heavier p block, with core potentials from Cu on. The d block's outer cores and the heavier p block's d shells are correlated, and other cores are frozen. On 14 small reactions of ours, the local approximation was 0.014 eV (0.6% of their mean size) from canonical CCSD(T) on average, and at most 0.04 eV (3%), and bound every complex a little too weakly.", "charges_and_bond_orders": "Charges, Wiberg's bond orders (both in intrinsic atomic orbitals) and frontier levels are ωB97M-V's in SMD. Atoms are numbered by their lines in that point's own structure, and angles are in degrees.", "free_energies": "A free energy adds to each method's energy the zero-point and thermal terms of a rigid rotor and harmonic oscillator, with Grimme's free-rotor entropy for soft modes, at 1 mol/L. Each state is the lowest arrangement that was found for it, with no symmetry number or entropy of conformers, so values are for one bond. Changes of conformer and of hydrogen bonds, the moves of protons away from an intermediate's centre or within the reactants' and products' complexes, and a metal's uptake of water are all taken to be fast.", "barriers_and_rates": "The barrier is the largest rise in free energy along the path, from the separate reactants, their complex, or any intermediate that is reached before that rise's top. B3LYP-D4, with estimated thermal terms, judges which minima off the path are so reached. But where such a minimum seemed deep enough to raise the barrier, and its way in lay within about 30 kJ/mol of that top, ωB97M-V at 25 °C settles it for all methods. Every method's barrier is along the path that is lowest by ωB97M-V, which needn't be its own lowest. Rates are Eyring's, with no tunnelling or recrossing. The continuum is that of pure water at 25 °C at every temperature, which is a rough stand-in for a hot or concentrated bath, and its own entropy is counted in the energy. Bringing molecules together costs a gas's entropy here, so a barrier from the separate reactants probably grows too fast with temperature, by roughly 15 kJ/mol in 100 K, and these rates give no reliable activation energy."}, "known_errors": "These calculations missed their check against measurements, in every method. On 31 measured rates of molecules in water, ωB97M-V's barriers are 13 kJ/mol (17%) off on average, which is over a hundredfold in rate. It orders 49 of 53 clearly different pairs of molecules' rates rightly, but its differences are about as far off as the measured ones are large. Against 19 etch rates of Si, Ge and their compounds, each taken as one site's barrier, it's 27 kJ/mol (30%) off, and orders only 16 of 21 clear pairs rightly, so it doesn't predict selectivities. Its 22 activation energies are 30 kJ/mol (51%) too low on average. No molecule tested an oxidation, fluoride's attack on Si, or any bond of Si or Ge but Si–O, and nothing tested HfO₂, ZrO₂, a low-k film or any III–V compound but AlN. For bonds of Ge, ωB97M-V rightly makes SiGe slower than Si in TMAH, but with a barrier 40 kJ/mol (46%) too high. That of Ge in H₂O₂ is 57 (83%) too high, which wrongly makes it slower than Si there, though it really etches far faster. In our own tests, three new searches in place of the one, with an earlier and less thorough way of following them up, moved 102 barriers by 4 kJ/mol (6%) on average, 13 of them by over 10, and by at most 26. Converging and vibrating the structures again in a triple-zeta basis on every atom moved 21 smaller cases' barriers by 1.2 kJ/mol (1.4%) on average, and by at most 4. The forces leave out the grid's response. Adding it, on a finer grid, moved 34 structures' free energies by 0.3 kJ/mol on average (0.4% of a typical barrier), and by at most 3.", "separate_reactants": {"about": "The zero of every level is the cluster alone at 1 mol/L, and the etchant together with its waters at 1 mol/L, each in the continuum. The etchant's waters are arranged as in a further search, for forms with fewer hydrogen bonds, whose softer vibrations lower the free energy. ", "cluster": {"centre": "Si2", "centre's_charge": 1.64, "centre's_neighbours": [{"atoms": "Si2–Ge5", "group": "GeH₃, which leaves", "length_ang": 2.38, "bond_order": 0.9, "charge": 0.14}, {"atoms": "Si2–O1", "group": "OH", "length_ang": 1.636, "bond_order": 0.77, "charge": -0.91, "hydrogen_bonds_accepted": 0, "angle_from_the_leaving_atom": 115}, {"atoms": "Si2–O3", "group": "OH", "length_ang": 1.636, "bond_order": 0.77, "charge": -0.91, "hydrogen_bonds_accepted": 0, "angle_from_the_leaving_atom": 115}, {"atoms": "Si2–F4", "group": "F", "length_ang": 1.628, "bond_order": 0.6, "charge": -0.59, "hydrogen_bonds_accepted": 0, "angle_from_the_leaving_atom": 108}], "highest_filled_eV": -10.165, "lowest_empty_eV": 0.762}, "etchant_with_its_waters": {"molecules": "HF₂⁻ + 3 H₂O", "highest_filled_eV": -11.33, "imaginary_modes_counted_as_real_per_cm": ["52i"]}}, "mechanism": "associative: the centre takes a new group, and the bond breaks afterwards", "lowest_path_found": [{"point": "the reactants' complex", "molecules": "GeSiH₅O₂F + HF₂⁻ + 3 H₂O", "free_energy_at_25_C_kJ_per_mol": {"ωB97M-V": 25.1, "PBE0-D3(BJ)": 15.9, "r²SCAN-D4": 12.7, "LC-ωPBE-D3(BJ)": 27.0, "ωB97M-V in C-PCM": 15.0}, "energy_without_thermal_terms_by_ωB97M-V_kJ_per_mol": -49.4, "centre": "Si2", "centre's_charge": 1.64, "centre's_neighbours": [{"atoms": "Si2–Ge5", "group": "GeH₃, which leaves", "length_ang": 2.382, "bond_order": 0.88, "charge": 0.11}, {"atoms": "Si2–O1", "group": "OH", "length_ang": 1.626, "bond_order": 0.79, "charge": -0.95, "hydrogen_bonds_accepted": 0, "angle_from_the_leaving_atom": 113}, {"atoms": "Si2–O3", "group": "OH", "length_ang": 1.629, "bond_order": 0.78, "charge": -0.94, "hydrogen_bonds_accepted": 0, "angle_from_the_leaving_atom": 113}, {"atoms": "Si2–F4", "group": "F", "length_ang": 1.626, "bond_order": 0.6, "charge": -0.6, "hydrogen_bonds_accepted": 0, "angle_from_the_leaving_atom": 108}]}, {"point": "saddle 1", "what": "Between the two ends of its descents, Si2–F6 forms.", "unstable_mode_per_cm": "125i", "that_mode_mostly_changes": ["Si2–F6"], "free_energy_at_25_C_kJ_per_mol": {"ωB97M-V": 37.8, "PBE0-D3(BJ)": 38.5, "r²SCAN-D4": 28.4, "LC-ωPBE-D3(BJ)": 45.1, "ωB97M-V in C-PCM": 34.6}, "energy_without_thermal_terms_by_ωB97M-V_kJ_per_mol": -43.2, "centre": "Si2", "centre's_charge": 1.62, "centre's_neighbours": [{"atoms": "Si2–Ge5", "group": "GeH₃, which leaves", "length_ang": 2.378, "bond_order": 0.88, "charge": 0.13}, {"atoms": "Si2–O1", "group": "OH", "length_ang": 1.656, "bond_order": 0.73, "charge": -0.92, "hydrogen_bonds_accepted": 0, "angle_from_the_leaving_atom": 118}, {"atoms": "Si2–O3", "group": "OH", "length_ang": 1.634, "bond_order": 0.78, "charge": -0.93, "hydrogen_bonds_accepted": 0, "angle_from_the_leaving_atom": 118}, {"atoms": "Si2–F4", "group": "F", "length_ang": 1.655, "bond_order": 0.55, "charge": -0.63, "hydrogen_bonds_accepted": 0, "angle_from_the_leaving_atom": 101}, {"atoms": "Si2–F6", "group": "F", "length_ang": 2.349, "bond_order": 0.16, "charge": -0.66, "hydrogen_bonds_accepted": 2, "angle_from_the_leaving_atom": 79}]}, {"point": "intermediate 1", "what": "an adduct", "molecules": "GeSiH₅O₂F₂⁻ + HF + 3 H₂O", "free_energy_at_25_C_kJ_per_mol": {"ωB97M-V": 20.4, "PBE0-D3(BJ)": 22.4, "r²SCAN-D4": 11.7, "LC-ωPBE-D3(BJ)": 28.7, "ωB97M-V in C-PCM": 10.8}, "energy_without_thermal_terms_by_ωB97M-V_kJ_per_mol": -63.8, "centre": "Si2", "centre's_charge": 1.63, "centre's_neighbours": [{"atoms": "Si2–Ge5", "group": "GeH₃, which leaves", "length_ang": 2.4, "bond_order": 0.85, "charge": 0.1}, {"atoms": "Si2–O1", "group": "OH", "length_ang": 1.701, "bond_order": 0.66, "charge": -0.88, "hydrogen_bonds_accepted": 1, "angle_from_the_leaving_atom": 122}, {"atoms": "Si2–O3", "group": "OH", "length_ang": 1.681, "bond_order": 0.7, "charge": -0.9, "hydrogen_bonds_accepted": 1, "angle_from_the_leaving_atom": 122}, {"atoms": "Si2–F4", "group": "F", "length_ang": 1.735, "bond_order": 0.46, "charge": -0.67, "hydrogen_bonds_accepted": 0, "angle_from_the_leaving_atom": 91}, {"atoms": "Si2–F6", "group": "F", "length_ang": 1.734, "bond_order": 0.46, "charge": -0.66, "hydrogen_bonds_accepted": 0, "angle_from_the_leaving_atom": 88}]}, {"point": "saddle 2", "what": "Between the two ends of its descents, Si2–Ge5 breaks.", "unstable_mode_per_cm": "120i", "that_mode_mostly_changes": ["Si2–Ge5"], "free_energy_at_25_C_kJ_per_mol": {"ωB97M-V": 50.4, "PBE0-D3(BJ)": 52.5, "r²SCAN-D4": 41.7, "LC-ωPBE-D3(BJ)": 78.7, "ωB97M-V in C-PCM": 40.7}, "energy_without_thermal_terms_by_ωB97M-V_kJ_per_mol": -24.3, "centre": "Si2", "centre's_charge": 1.97, "centre's_neighbours": [{"atoms": "Si2–Ge5", "group": "GeH₃, which leaves", "length_ang": 3.188, "bond_order": 0.23, "charge": -0.34}, {"atoms": "Si2–O1", "group": "OH", "length_ang": 1.618, "bond_order": 0.79, "charge": -0.9, "hydrogen_bonds_accepted": 1, "angle_from_the_leaving_atom": 86}, {"atoms": "Si2–O3", "group": "OH", "length_ang": 1.642, "bond_order": 0.74, "charge": -0.88, "hydrogen_bonds_accepted": 1, "angle_from_the_leaving_atom": 80}, {"atoms": "Si2–F4", "group": "F", "length_ang": 1.609, "bond_order": 0.62, "charge": -0.57, "hydrogen_bonds_accepted": 0, "angle_from_the_leaving_atom": 78}, {"atoms": "Si2–F6", "group": "F", "length_ang": 1.627, "bond_order": 0.59, "charge": -0.61, "hydrogen_bonds_accepted": 0, "angle_from_the_leaving_atom": 174}], "other_imaginary_modes_counted_as_real_per_cm": ["5i"]}, {"point": "intermediate 2", "what": "an intermediate with the bond broken and a new group on the centre", "molecules": "SiH₂O₂F₂ + GeH₃⁻ + HF + 3 H₂O", "free_energy_at_25_C_kJ_per_mol": {"ωB97M-V": 23.2, "PBE0-D3(BJ)": 19.4, "r²SCAN-D4": 8.4, "LC-ωPBE-D3(BJ)": 48.5, "ωB97M-V in C-PCM": 13.2}, "energy_without_thermal_terms_by_ωB97M-V_kJ_per_mol": -45.2, "centre": "Si2", "centre's_charge": 2.05, "centre's_neighbours": [{"atoms": "Si2–Ge5", "group": "GeH₃, which leaves", "length_ang": 4.239, "bond_order": 0, "charge": -0.32}, {"atoms": "Si2–O1", "group": "OH", "length_ang": 1.6, "bond_order": 0.83, "charge": -0.94, "hydrogen_bonds_accepted": 0, "angle_from_the_leaving_atom": 79}, {"atoms": "Si2–O3", "group": "OH", "length_ang": 1.612, "bond_order": 0.79, "charge": -0.91, "hydrogen_bonds_accepted": 1, "angle_from_the_leaving_atom": 42}, {"atoms": "Si2–F4", "group": "F", "length_ang": 1.604, "bond_order": 0.63, "charge": -0.58, "hydrogen_bonds_accepted": 0, "angle_from_the_leaving_atom": 141}, {"atoms": "Si2–F6", "group": "F", "length_ang": 1.603, "bond_order": 0.63, "charge": -0.58, "hydrogen_bonds_accepted": 0, "angle_from_the_leaving_atom": 110}]}, {"point": "saddle 3", "what": "Between the two ends of its descents, H12 moves from O3 to Ge5, H16 moves from F7 to O10 and H22 moves from O10 to O3.", "unstable_mode_per_cm": "1142i", "that_mode_mostly_changes": ["O3–H12", "Ge5–H12"], "free_energy_at_25_C_kJ_per_mol": {"ωB97M-V": 29.9, "PBE0-D3(BJ)": 22.5, "r²SCAN-D4": 6.9, "LC-ωPBE-D3(BJ)": 48.4, "ωB97M-V in C-PCM": 21.3}, "energy_without_thermal_terms_by_ωB97M-V_kJ_per_mol": -30.7, "centre": "Si2", "centre's_charge": 2.02, "centre's_neighbours": [{"atoms": "Si2–Ge5", "group": "GeH₃, which leaves", "length_ang": 4.129, "bond_order": 0, "charge": -0.12}, {"atoms": "Si2–O1", "group": "OH", "length_ang": 1.613, "bond_order": 0.8, "charge": -0.95, "hydrogen_bonds_accepted": 0, "angle_from_the_leaving_atom": 80}, {"atoms": "Si2–O3", "group": "OH", "length_ang": 1.593, "bond_order": 0.87, "charge": -0.98, "hydrogen_bonds_accepted": 1, "angle_from_the_leaving_atom": 40}, {"atoms": "Si2–F4", "group": "F", "length_ang": 1.614, "bond_order": 0.61, "charge": -0.59, "hydrogen_bonds_accepted": 0, "angle_from_the_leaving_atom": 142}, {"atoms": "Si2–F6", "group": "F", "length_ang": 1.611, "bond_order": 0.62, "charge": -0.59, "hydrogen_bonds_accepted": 0, "angle_from_the_leaving_atom": 110}], "other_changing_bonds": [{"atoms": "O3–H12", "length_ang": 1.225, "bond_order": 0.4}, {"atoms": "Ge5–H12", "length_ang": 1.869, "bond_order": 0.52}, {"atoms": "F7–H16", "length_ang": 1.069, "bond_order": 0.48}, {"atoms": "O10–H16", "length_ang": 1.304, "bond_order": 0.34}]}, {"point": "the products' complex", "molecules": "SiH₂O₂F₃⁻ + GeH₄ + 3 H₂O", "free_energy_at_25_C_kJ_per_mol": {"ωB97M-V": -102.9, "PBE0-D3(BJ)": -81.2, "r²SCAN-D4": -101.1, "LC-ωPBE-D3(BJ)": -85.8, "ωB97M-V in C-PCM": -101.6}, "energy_without_thermal_terms_by_ωB97M-V_kJ_per_mol": -183.6, "centre": "Si2", "centre's_charge": 2.0, "centre's_neighbours": [{"atoms": "Si2–Ge5", "group": "GeH₄, which leaves", "length_ang": 4.318, "bond_order": 0, "charge": 0.39}, {"atoms": "Si2–O1", "group": "OH", "length_ang": 1.676, "bond_order": 0.68, "charge": -0.89, "hydrogen_bonds_accepted": 1}, {"atoms": "Si2–O3", "group": "OH", "length_ang": 1.671, "bond_order": 0.69, "charge": -0.89, "hydrogen_bonds_accepted": 1}, {"atoms": "Si2–F4", "group": "F", "length_ang": 1.712, "bond_order": 0.5, "charge": -0.66, "hydrogen_bonds_accepted": 0}, {"atoms": "Si2–F6", "group": "F", "length_ang": 1.704, "bond_order": 0.49, "charge": -0.63, "hydrogen_bonds_accepted": 1}, {"atoms": "Si2–F7", "group": "F", "length_ang": 1.642, "bond_order": 0.59, "charge": -0.61, "hydrogen_bonds_accepted": 0}]}], "barrier": {"at_25_C_kJ_per_mol": {"ωB97M-V": 50.4, "PBE0-D3(BJ)": 52.5, "r²SCAN-D4": 41.7, "LC-ωPBE-D3(BJ)": 78.7, "ωB97M-V in C-PCM": 40.7}, "range_over_the_methods_kJ_per_mol": 38.0, "that_range_as_percent_of_ωB97M-V's_barrier": 75, "by_ωB97M-V_it_runs": "from the separate reactants to saddle 2", "its_parts_by_ωB97M-V_kJ_per_mol": {"energy_in_a_vacuum": -113.2, "the_continuum": 89.0, "zero_point_energy": 12.4, "thermal_enthalpy": -7.4, "minus_T_times_entropy": 69.7}, "the_same_rise_by_the_structures'_B3LYP-D4_kJ_per_mol": 68.9}, "rates": [{"celsius": 25, "barrier_by_ωB97M-V_kJ_per_mol": 50.4, "log10_of_the_rate_per_second_with_1_mol_per_L_of_etchant": {"ωB97M-V": 4.0, "PBE0-D3(BJ)": 3.6, "r²SCAN-D4": 5.5, "LC-ωPBE-D3(BJ)": -1.0, "ωB97M-V in C-PCM": 5.7}, "log10_of_the_dilute_rate_constant_from_the_separate_reactants_by_ωB97M-V_L_per_mol_s": 4.0}, {"celsius": 80, "barrier_by_ωB97M-V_kJ_per_mol": 62.6, "log10_of_the_rate_per_second_with_1_mol_per_L_of_etchant": {"ωB97M-V": 3.6, "PBE0-D3(BJ)": 3.3, "r²SCAN-D4": 4.9, "LC-ωPBE-D3(BJ)": -0.6, "ωB97M-V in C-PCM": 5.0}}], "net_reaction": {"about": "That bond's reaction with the neutral reagent, between separate molecules in the continuum with no explicit water, each at 1 mol/L but for water, which is pure. Against eight measured equilibria, ωB97M-V's net reactions are 28 kJ/mol (109%) too favourable for the four in which HF replaces a borate's OH, and 6 (47%) off on average for the rest. Against the NBS tables (Wagman et al., J. Phys. Chem. Ref. Data 11, Suppl. 2, 1982), ωB97M-V in SMD hydrates a lone HF 14 kJ/mol (43%) too weakly, and a water 4 kJ/mol (16%) too strongly, which by itself makes the side with HF too high.", "smiles": "F + O[Si](O)(F)[GeH3] >> O[Si](O)(F)F + [GeH4]", "free_energy_at_25_C_kJ_per_mol": {"ωB97M-V": -138.5, "PBE0-D3(BJ)": -122.9, "r²SCAN-D4": -139.5, "LC-ωPBE-D3(BJ)": -128.6, "CCSD(T)": -138.4, "ωB97M-V in C-PCM": -141.4}, "energy_without_thermal_terms_by_ωB97M-V_kJ_per_mol": -130.8}, "other_saddles_or_held_points": {"about": "These are the structures' own B3LYP-D4 energies, with no thermal terms, above the reactants' complex. None is on the paths above.", "list": [{"between": ["the products' complex", "an intermediate with the bond broken and a new group on the centre"], "is_a_saddle": true, "energy_kJ_per_mol": 19.1, "changing_bonds_ang": ["Ge–H 1.94", "O–H 1.17"]}, {"between": ["an intermediate with the bond broken and a new group on the centre", "an intermediate with the bond broken and a new group on the centre"], "is_a_saddle": true, "energy_kJ_per_mol": 36.7, "changing_bonds_ang": ["O–H 1.19", "O–H 1.22"]}, {"between": ["an adduct", "an adduct"], "is_a_saddle": true, "energy_kJ_per_mol": 60.2, "changing_bonds_ang": ["O–H 1.47", "O–H 1.19", "O–H 1.05", "O–H 1.23"]}, {"between": ["an intermediate with the bond broken and a new group on the centre", "an adduct"], "is_a_saddle": true, "energy_kJ_per_mol": 64.7, "changing_bonds_ang": ["Si–Ge 3.32"]}, {"between": ["intermediate 1", "an adduct"], "is_a_saddle": true, "energy_kJ_per_mol": 65.3, "changing_bonds_ang": ["Si–F 2.16", "F–H 1.29", "O–H 1.10"]}, {"between": ["an intermediate with the bond broken and a new group on the centre", "an adduct"], "is_a_saddle": true, "energy_kJ_per_mol": 69.4, "changing_bonds_ang": ["O–H 1.46", "Si–Ge 3.24", "O–H 1.05"]}, {"between": ["intermediate 1", "an adduct"], "is_a_saddle": true, "energy_kJ_per_mol": 71.0, "changing_bonds_ang": ["Si–F 2.13", "F–H 1.16", "O–H 1.19", "O–H 1.03", "O–H 1.55"]}]}, "starts_in_the_search": 8247, "series": ["Si–GeH₃, with OH or F on the centre, in which what changes is the number of F groups on the centre", "Si(OH)₂F–GeH₃ with each etchant"], "structures_ang": {"the separate cluster": ["O 0.537 -1.932 0.623", "Si 0.707 -0.336 0.307", "O 1.909 -0.325 -0.802", "F 1.263 0.384 1.657", "Ge -1.282 0.798 -0.342", "H -0.150 -2.229 1.241", "H 2.162 0.509 -1.227", "H -1.829 0.169 -1.636", "H -2.340 0.675 0.769", "H -0.977 2.286 -0.590"], "the reactants' complex": ["O 0.386 1.842 1.470", "Si 1.658 0.948 0.994", "O 1.836 0.840 -0.622", "F 2.942 1.829 1.462", "Ge 1.784 -1.160 2.096", "F -2.410 -1.370 0.859", "F -1.162 -2.415 -0.746", "O -1.999 1.272 0.548", "O 0.169 -0.633 -2.090", "O -1.606 1.473 -2.186", "H -0.538 1.613 1.133", "H 1.232 0.258 -1.162", "H 0.534 -2.005 1.790", "H 1.872 -0.966 3.623", "H 3.027 -1.950 1.637", "H -1.803 -1.888 0.084", "H -1.912 1.378 -0.430", "H -2.177 0.312 0.683", "H -0.313 -1.355 -1.599", "H 0.538 -1.043 -2.886", "H -1.109 2.278 -2.397", "H -0.949 0.741 -2.261"], "saddle 1": ["O -2.313 1.175 1.215", "Si -1.616 -0.327 1.222", "O -0.176 -0.483 1.980", "F -2.568 -0.980 2.408", "Ge -2.084 -1.777 -0.604", "F -0.431 0.731 -0.508", "F 3.135 -0.890 -0.949", "O 1.165 2.694 0.148", "O 2.289 0.447 1.340", "O 1.107 -0.430 -2.138", "H -1.931 1.740 0.525", "H 0.679 -0.138 1.614", "H -3.094 -2.885 -0.219", "H -2.683 -1.010 -1.802", "H -0.806 -2.487 -1.100", "H 2.675 -0.039 0.584", "H 0.485 2.019 -0.117", "H 0.721 3.264 0.793", "H 2.258 -0.714 -1.477", "H 2.044 1.326 0.970", "H 0.671 -1.259 -2.392", "H 0.470 0.022 -1.492"], "intermediate 1": ["O 1.133 -1.479 0.491", "Si -0.407 -1.227 -0.187", "O -1.164 0.220 0.211", "F -1.151 -1.979 1.189", "Ge -1.411 -2.823 -1.672", "F 0.370 -0.516 -1.564", "F 2.145 2.476 -0.472", "O 2.127 0.922 1.337", "O -0.263 1.297 2.569", "O -0.515 2.552 -1.137", "H 1.094 -1.973 1.324", "H -0.945 0.985 -0.371", "H -0.343 -3.630 -2.457", "H -2.272 -2.133 -2.763", "H -2.333 -3.877 -1.008", "H 2.148 1.783 0.321", "H 1.333 1.160 1.888", "H 1.890 0.026 0.979", "H -0.575 2.212 2.630", "H -0.711 0.922 1.769", "H 0.453 2.581 -0.977", "H -0.607 2.502 -2.101"], "saddle 2": ["O -0.373 1.435 0.354", "Si -0.424 1.371 -1.261", "O -0.560 -0.059 -2.056", "F 0.358 2.545 -2.035", "Ge 2.607 0.391 -1.111", "F -1.943 1.904 -1.494", "F -0.577 -1.459 2.904", "O -2.512 -1.731 -0.830", "O 1.327 0.390 2.095", "O -2.208 -0.390 1.506", "H 0.364 1.062 0.923", "H 0.295 -0.529 -2.083", "H 3.541 -0.312 -2.194", "H 3.530 1.671 -0.900", "H 3.185 -0.424 0.142", "H -2.372 -0.943 0.694", "H -2.194 -2.646 -0.792", "H -1.839 -1.251 -1.359", "H 0.772 -0.342 2.439", "H 2.041 -0.041 1.591", "H -1.304 -1.028 2.301", "H -1.713 0.388 1.166"], "intermediate 2": ["O -1.761 2.313 -0.623", "Si -0.967 1.794 -1.912", "O 0.261 0.785 -1.647", "F -1.942 1.052 -2.947", "Ge 1.798 0.936 1.184", "F -0.488 3.092 -2.722", "F -2.080 -1.719 0.393", "O 1.947 -2.651 0.238", "O -1.882 0.771 1.476", "O -0.255 -1.903 -1.131", "H -1.829 1.723 0.199", "H 0.824 0.908 -0.791", "H 2.552 -0.398 1.661", "H 2.827 1.929 1.883", "H 0.759 0.923 2.406", "H -1.272 -1.808 -0.277", "H 0.551 -2.209 -0.630", "H 2.184 -1.863 0.769", "H -0.982 0.805 1.854", "H -1.975 -0.149 1.138", "H 1.780 -3.348 0.892", "H -0.046 -0.984 -1.417"], "saddle 3": ["O -1.737 2.343 -0.643", "Si -0.901 1.756 -1.890", "O 0.280 0.742 -1.550", "F -1.914 1.063 -2.939", "Ge 1.725 0.897 1.179", "F -0.386 3.043 -2.710", "F -2.067 -1.721 0.418", "O 1.970 -2.706 0.173", "O -1.980 0.776 1.474", "O -0.259 -1.854 -1.114", "H -1.850 1.763 0.169", "H 0.882 0.856 -0.489", "H 2.603 -0.357 1.592", "H 2.720 2.044 1.599", "H 0.760 0.925 2.434", "H -1.249 -1.792 -0.267", "H 0.546 -2.200 -0.644", "H 2.238 -1.934 0.707", "H -1.106 0.821 1.900", "H -2.038 -0.145 1.129", "H 1.803 -3.407 0.822", "H -0.041 -0.912 -1.351"], "the products' complex": ["O -0.180 -1.640 -1.140", "Si 0.851 -1.848 0.165", "O 1.029 -0.705 1.372", "F -0.369 -2.662 1.048", "Ge -2.421 0.680 1.407", "F 2.090 -1.079 -0.717", "F 1.773 -3.205 0.226", "O 1.970 1.450 -1.870", "O 1.682 1.990 0.915", "O -0.732 0.859 -2.217", "H -1.059 -2.018 -0.991", "H 0.400 -0.804 2.102", "H -2.684 -0.496 0.454", "H -3.763 1.287 1.857", "H -1.648 0.182 2.641", "H -1.593 1.755 0.682", "H 2.173 0.547 -1.558", "H -1.228 1.326 -1.526", "H 1.808 1.969 -0.057", "H 1.011 1.385 -2.083", "H -0.561 -0.034 -1.835", "H 1.450 1.059 1.125"]}, "run_times": ["search by a learned potential (OrbMol-v2) plus a model of solvation, 2 runs (12 to 22 atoms): 333 to 1,246 s each on 16 vCPUs (AMD EPYC, Intel Xeon).", "convergence of saddles, with the descents to their ends, by B3LYP-D4 in C-PCM water, in PySCF, 11 runs (22 atoms): 225 to 772 s each on 8 vCPUs (AMD EPYC, Intel Xeon).", "relaxation of the lowest candidates by B3LYP-D4 in C-PCM water, in PySCF, 6 runs (22 atoms): 28 to 508 s each on 8 vCPUs (AMD EPYC, Intel Xeon).", "vibrations by B3LYP-D4 in C-PCM water, in PySCF, 7 runs (22 atoms): 426 to 721 s each on 16 vCPUs (AMD EPYC, Intel Xeon).", "def2-TZVPD single points in PySCF, in four functionals in SMD water, and in ωB97M-V also in C-PCM and a vacuum, 16 runs (2 to 22 atoms): 11 to 837 s each on 4 vCPUs (AMD EPYC, Intel Xeon).", "search by a learned potential (OrbMol-v2) plus a model of solvation, 4 runs (2 to 10 atoms): 11 to 236 s each on 4 vCPUs (AMD EPYC).", "relaxation of the lowest candidates by B3LYP-D4 in C-PCM water, in PySCF, 5 runs (2 to 12 atoms): 12 to 122 s each on 4 vCPUs (AMD EPYC, Intel Xeon).", "vibrations by B3LYP-D4 in C-PCM water, in PySCF, 5 runs (2 to 12 atoms): 7 to 189 s each on 4 vCPUs (AMD EPYC, Intel Xeon)."]}